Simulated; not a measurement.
{"formula": "C7H7N13O7", "space_group": "P-1", "property": "spin–orbit splittings at the band edges", "method": {"name": "r²SCAN with spin–orbit coupling", "program": "dft", "known_error": "In our tests on 11 semiconductors with no atom heavier than tellurium, r²SCAN's split-off energies were typically 5% under the measured ones (in Carrier and Wei, arXiv:cond-mat/0403409), while its gaps are usually too narrow, and its spin splittings have had only one test against measurement (Sakano et al., arXiv:1205.3005)."}, "notes": ["The bands, and so the gap, were made self-consistent with spin–orbit coupling, with no atom moved.", "The crystal has an inversion, which with time reversal keeps every level twofold, so no band's spins are split.", "Coordinates of k are in the reciprocal axes of the conventional cell.", "The remaining notes are on the crystal's structure and ground state.", "In a crystal of molecules, the gap in r²SCAN+rVV10 was typically 35 to 45% narrower than by G₀W₀ in our tests."], "structure": {"cell": {"a": 8.337, "b": 8.748, "c": 9.876, "alpha": 83.43, "beta": 66.9, "gamma": 76.4}, "sites": [["C", "2i", 0.0036, 0.3138, 0.1491], ["C", "2i", 0.1222, 0.5475, 0.6529], ["C", "2i", 0.1742, 0.2692, 0.552], ["C", "2i", 0.2118, 0.4179, 0.5529], ["C", "2i", 0.308, 0.1975, 0.4254], ["C", "2i", 0.3512, 0.0444, 0.3628], ["C", "2i", 0.4499, 0.8634, 0.1974], ["H", "2i", 0.002, 0.1013, 0.2758], ["H", "2i", 0.0636, 0.4373, 0.8698], ["H", "2i", 0.2497, 0.8475, 0.9467], ["H", "2i", 0.3032, 0.6637, 0.9522], ["H", "2i", 0.4147, 0.6837, 0.3624], ["H", "2i", 0.4309, 0.1, 0.1265], ["H", "2i", 0.4749, 0.7131, 0.7364], ["O", "2i", 0.0012, 0.0868, 0.6225], ["O", "2i", 0.0948, 0.6953, 0.2583], ["O", "2i", 0.1391, 0.028, 0.0542], ["O", "2i", 0.2038, 0.1175, 0.8281], ["O", "2i", 0.2964, 0.7539, 0.8868], ["O", "2i", 0.3517, 0.4061, 0.0712], ["O", "2i", 0.4236, 0.4345, 0.8346], ["N", "2i", 0.0219, 0.7789, 0.7297], ["N", "2i", 0.0179, 0.2162, 0.6458], ["N", "2i", 0.0594, 0.5379, 0.8024], ["N", "2i", 0.0735, 0.2876, 0.0039], ["N", "2i", 0.1015, 0.694, 0.6055], ["N", "2i", 0.1395, 0.1392, 0.9619], ["N", "2i", 0.3498, 0.9109, 0.4376], ["N", "2i", 0.3566, 0.4362, 0.4356], ["N", "2i", 0.4105, 0.0205, 0.2149], ["N", "2i", 0.4105, 0.3034, 0.361], ["N", "2i", 0.4103, 0.8, 0.3344], ["N", "2i", 0.419, 0.3517, 0.9461], ["N", "2i", 0.4835, 0.1957, 0.9379]], "relaxed_in": "r²SCAN+rVV10", "starting_structure": "a measured one from the Crystallography Open Database"}, "values": {"r²SCAN_gap_without_the_coupling_eV": 2.43, "r²SCAN_gap_with_the_coupling_eV": 2.43, "valence_top_at": "zone-boundary point k = (0, 0, 0.5)", "conduction_bottom_at": "near k = (0.58, 0.08, 0.29)", "valence_spin_splitting_meV": 0, "valence_spin_splitting_coefficient_α_eV_Å": 0, "conduction_spin_splitting_meV": 0, "conduction_spin_splitting_coefficient_α_eV_Å": 0}, "ground_state": {"method": "r²SCAN+rVV10", "program": "dft", "energy_above_hull_meV_per_atom": 471, "magnetic_order": "none"}, "notes_on_the_results": {"notes": ["Without the coupling, neither edge is a threefold level that lies clear of the other bands, so no split-off energy is given."]}, "run_times": {"this_property": ["r²SCAN single point, 2 runs (68 atoms): 6 s (18 k-points) and 15 s (75 k-points) on 16 vCPUs (AMD EPYC).", "r²SCAN single point with band energies, 2 runs (68 atoms, 18 k-points): 15 s (bands at 45 k-points) and 29 s (bands at 98 k-points) on 16 vCPUs (AMD EPYC).", "r²SCAN+SOC single point with band energies (68 atoms, 18 k-points, with a search for the band edges over many further k-points): 22 s on 16 vCPUs (AMD EPYC).", "Together these used 23 vCPU-minutes."]}}